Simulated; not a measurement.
{"formula": "InGa3Sb4", "space_group": "P-43m", "property": "piezoelectric response", "method": {"name": "r²SCAN+rVV10, from the Berry phases and stresses of strained cells, the Born charges and the vibrations at Γ, at 0 K, with the response to a field in r²SCAN", "program": "dft", "known_error": "In our tests of r²SCAN on three crystals like wurtzite, d₃₃ was 2 to 20% from the measured one, and a soft crystal's coefficients, or those whose electrons' and atoms' parts largely cancel, can be much further off."}, "notes": ["The coefficients are the independent ones of one domain, in Voigt's notation, with x along a and y in the plane of a and b. e is for a held strain, and d for a free crystal.", "The values leave out spin–orbit coupling.", "The remaining notes are on the crystal's structure and ground state.", "With spin–orbit coupling a gap in r²SCAN+rVV10 is usually too narrow, so it needn't be nearer the real one than the gap without."], "caution": "Some of these results are doubtful; see the notes after them.", "structure": {"cell": {"a": 6.211}, "sites": [["In", "1a", 0, 0, 0], ["Ga", "3c", 0, 0.5, 0.5], ["Sb", "4e", 0.2583, 0.2583, 0.2583]], "relaxed_in": "r²SCAN+rVV10", "starting_structure": "an ordered model of a disordered alloy, made by putting other elements into a structure from the Materials Project or the Crystallography Open Database and relaxing it with the learned potential PET-OMat"}, "values": {"largest_longitudinal_e_C_per_m2": null, "largest_longitudinal_d_pC_per_N": null, "largest_shear_d_pC_per_N": null, "size_of_hydrostatic_d_pC_per_N": null, "largest_longitudinal_g_mV_m_per_N": null, "largest_thickness_coupling_k2_percent": null, "largest_shear_thickness_coupling_k2_percent": null, "largest_clamped_film_e31f_C_per_m2": null, "largest_harvesting_figure_GPa": null, "e_C_per_m2": null, "d_pC_per_N": null}, "ground_state": {"method": "r²SCAN+rVV10", "program": "dft", "energy_above_hull_meV_per_atom": 14, "magnetic_order": "none"}, "notes_on_the_results": {"notes": ["The numbers that follow are only as calculated, and are too unsure to count as results. In r²SCAN+rVV10 the least direct gap is only 0.19 eV, which is too small for us to rely on the response to a field.", "Piezoelectric stress coefficient: e₁₄ = −0.23 C/m². Strain coefficient, for a free crystal, as calculated but too unsure to count: d₁₄ = −6.0 pC/N.", "Elastic constants, with the atoms free and no field: C₁₁ = 81.3, C₁₂ = 38.8 and C₄₄ = 38.8 GPa.", "The longitudinal e is largest in size along [111], at −0.27 C/m². Of that, −0.83 comes from the electrons with the atoms held, and +0.56 from the atoms' shifts, to which the vibration at 216 cm⁻¹ (63% Ga and 35% Sb, by kinetic energy) gives +0.46.", "A plate's most nearly longitudinal thickness vibration has a coupling k² of up to 0.4%, with the plate's normal along [111]. Along it, the static permittivity with the cell held is 17.8, and the stiffness against stretching is 105 GPa. A shear thickness vibration's k² is up to 0.9%, with the normal along [110]. Its motion is along (x, y, z) = (0.00, 0.00, 1.00), with an e of 0.23 C/m² in size and a stiffness at zero field of 38.8 GPa. The static permittivity along that normal is 17.8.", "In a film that its substrate holds in the plane, the transverse coefficient e₃₁,f, which is the charge on its faces for a stretch in the plane, is up to 0.23 C/m² in size, with the film's normal along [001]. With that normal, e₃₁,f is −0.23 C/m² for a stretch along (x, y, z) = (0.71, 0.71, 0.00), against +0.23 for one across that. Of the −0.23, −0.72 comes from the electrons with the atoms held, and +0.49 from the atoms' shifts, to which the vibration at 216 cm⁻¹ (63% Ga and 35% Sb, by kinetic energy) gives +0.40. The harvesting figure e₃₁,f²/ε is up to 0.3 GPa, with the normal along [001], where the film's relative permittivity is 17.8.", "In size, the largest longitudinal d is 3.5 pC/N, along [111]. The largest voltage coefficient g of a plate with electrodes on its faces, which is d over the free crystal's permittivity, both along its normal, is 21.7 mV m/N, along [111]. The largest shear coefficient of any cut is 6.0 pC/N in size, with the field along [001], and the shear in the plane normal to the field. The crystal isn't polar, so an equal pressure on all sides gives no polarisation.", "The electrons' and the atoms' parts largely cancel, so e and the figures that follow from it are rough.", "The remaining notes are on the crystal's structure and ground state.", "In r²SCAN+rVV10, a gap as narrow as this crystal's is often half the real one, or less."]}, "run_times": {"this_property": ["r²SCAN+rVV10 finite-difference Γ-point phonons with their ground state (8 atoms, 256 k-points): 40 s on 16 vCPUs (AMD EPYC).", "r²SCAN DFPT permittivity and Born charges with their ground state (8 atoms, 256 k-points, 14×14×14 k-mesh for the density and further k-points of its own for the field's response): 31 s on 16 vCPUs (AMD EPYC).", "r²SCAN+rVV10 single point with Berry-phase polarisation (8 atoms, 8×8×8 k-mesh): 67 s on 4 vCPUs (AMD EPYC).", "r²SCAN+rVV10 single point with Berry-phase polarisation, 2 runs (8 atoms, 8×8×8 k-mesh): 58 to 73 s each on 16 vCPUs (AMD EPYC).", "Together these used 58 vCPU-minutes."]}}